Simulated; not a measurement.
{"material": "amorphous Sb₁₆As₁₄Se₇₀", "family": "infrared chalcogenide glasses", "design": {"base": "Se", "second": "Sb", "second_percent": 16, "third": "As", "third_percent": 14, "fourth": null, "fourth_percent": 0}, "nominal_atomic_percent": {"As": 14.0, "Sb": 16.0, "Se": 70.0}, "method": "One cell of this glass. A learned potential (a NEP) made a melt of about 100 atoms at 1400 K. The DFT code then cooled it on r²SCAN+rVV10's own forces, from 1200 to 300 K at 14 K/ps under 0.3 GPa, at Γ, with large-core PAW datasets, a cutoff of 300 eV, a smearing of 0.15 eV, steps of 10 fs and a loose convergence of the electrons. It then relaxed the atoms and the volume at 0 K, with its usual datasets. One cell's values scatter about the glass's. The load was chosen to bring six trial glasses near their measured densities when a learned potential cooled them. So fast a quench leaves more disorder than a real glass has, and the composition may really crystallise or unmix. The DFT code calculated the cells in r²SCAN+rVV10 at Γ, without spin. A cell counts as relaxed if no force is over 0.15 eV/Å. A learned potential proposes how the ions follow a strain or a field, and directions in which it slides are pinned. That can leave one cell's modulus a fifth too high. The moduli are Voigt's averages, an upper bound. Neighbours are counted within 0.4 Å of the sum of their covalent radii but not across four-membered rings, and their means are over the atoms. The mean bond length averages each kind of bond's median. The formation energy is from the elements' crystals, in the same build and at the same cutoff but on their own k-meshes, with no correction. The electrons' responses are plain r²SCAN's. ε∞ and the Born charges are by perturbation theory, on a shifted 2×2×2 mesh. The spectrum is the DFT code's, of independent electrons on a 2×2×2 mesh, with the empty bands raised by HSE06's shift. Tauc's line is fitted where α is 100,000 to 400,000 per cm. The index is at 1550 nm, from that spectrum alone. The index leaves out the defects' absorption, below the Tauc gap or under 0.25 eV in r²SCAN. From that cut up to the foot of the range of Tauc's fit, or to 0.2 eV above the cut if that is higher, ε₂ is capped by a curve of Tauc's form, (1 − cut/E)², which is scaled to meet the spectrum there, so that ε₂ falls to zero with no step. That shape is a choice. The cut, and the share of ε₂ that the cap keeps, are the whole glass's. A nearly gapless cell's index can be a fifth from the others'. In plain r²SCAN this cell's gap is 1.23 eV at Γ, but 1.09 eV on the spectrum's mesh, so a gap at Γ overstates its band gap.", "check_against_measurements": "None of these values has been checked against measurements.", "atoms_in_the_cell": {"As": 14, "Sb": 16, "Se": 70}, "density_g_per_cm3": 4.659, "youngs_modulus_gpa": null, "mean_coordination": 2.32, "mean_bond_length_angstrom": 2.492, "formation_energy_ev_per_atom": -0.056, "static_dielectric_constant": 13.557, "refractive_index": 2.883, "tauc_gap_ev": 1.563, "bulk_modulus_gpa": null, "shear_modulus_gpa": null, "electronic_dielectric_constant": 8.463, "hse06_gap_between_levels_at_gamma_ev": 1.683, "failures": [], "structure_relaxed_by_dft": {"cubic_cell_side_angstrom": 14.484, "positions_angstrom": {"As": [[0.521, 8.022, 3.388], [14.053, 14.448, 12.643], [9.655, 5.333, 7.784], [6.706, 3.434, 0.61], [11.5, 13.439, 5.5], [10.7, 12.243, 7.52], [3.081, 14.084, 4.869], [3.364, 9.418, 13.812], [13.923, 10.636, 5.344], [12.833, 7.702, 6.574], [7.116, 3.511, 3.077], [12.169, 9.683, 11.519], [6.91, 5.647, 12.596], [3.441, 6.527, 11.727]], "Sb": [[7.687, 2.085, 6.286], [5.577, 12.849, 1.475], [12.258, 2.332, 0.596], [4.486, 11.419, 11.03], [7.66, 10.613, 3.438], [6.702, 9.895, 7.935], [2.589, 13.722, 8.178], [14.209, 13.591, 1.974], [10.373, 9.168, 9.057], [12.547, 9.639, 1.204], [8.318, 9.654, 12.176], [10.043, 12.936, 1.774], [1.878, 3.255, 12.011], [12.922, 5.546, 11.758], [2.206, 3.815, 4.785], [11.595, 5.498, 2.47]], "Se": [[12.46, 12.278, 0.411], [12.277, 3.461, 10.242], [1.387, 2.988, 2.465], [2.404, 11.506, 9.477], [3.574, 12.839, 13.05], [8.242, 7.344, 2.698], [5.558, 10.284, 1.924], [10.471, 11.073, 12.495], [13.527, 12.682, 9.386], [4.484, 13.022, 6.516], [7.985, 12.713, 14.045], [6.994, 5.767, 3.909], [8.372, 1.555, 12.225], [5.086, 2.206, 6.53], [10.24, 6.151, 0.33], [7.344, 13.253, 3.404], [6.844, 0.234, 13.476], [3.16, 6.028, 9.393], [5.772, 13.398, 10.006], [13.33, 8.672, 13.362], [11.792, 0.797, 13.068], [0.422, 10.161, 2.183], [5.641, 7.553, 11.817], [9.495, 3.002, 3.075], [7.44, 4.295, 7.532], [2.23, 7.528, 0.298], [10.031, 3.824, 9.625], [5.598, 7.406, 6.302], [2.61, 9.31, 7.093], [1.967, 11.391, 14.032], [0.296, 6.326, 6.825], [13.691, 6.947, 1.626], [0.085, 4.412, 13.446], [6.948, 2.459, 10.626], [10.837, 11.636, 4.077], [11.485, 13.849, 9.154], [1.283, 4.599, 9.832], [1.031, 1.815, 6.028], [8.406, 0.577, 8.309], [13.887, 13.011, 5.697], [2.278, 8.63, 11.775], [3.048, 3.913, 1.095], [5.501, 3.829, 11.867], [9.355, 7.618, 10.909], [4.64, 2.156, 0.76], [3.17, 13.019, 2.795], [1.928, 10.63, 5.304], [4.481, 1.574, 4.356], [13.744, 11.48, 11.432], [11.936, 7.038, 8.688], [8.445, 13.054, 7.07], [2.727, 7.385, 2.587], [11.787, 2.33, 6.609], [4.038, 0.504, 9.895], [7.936, 11.05, 9.999], [5.917, 5.687, 0.321], [10.964, 4.416, 5.919], [14.444, 5.219, 4.755], [9.645, 2.007, 0.92], [12.49, 0.797, 2.808], [10.331, 7.377, 3.804], [10.914, 4.601, 13.186], [13.509, 9.789, 7.556], [3.238, 7.263, 6.059], [9.217, 10.459, 1.34], [0.723, 0.759, 0.095], [8.875, 8.885, 6.91], [13.919, 2.694, 7.527], [5.827, 7.542, 8.682], [0.453, 1.395, 10.896]]}}, "notes_on_the_results": {"why_null": "Values of youngs_modulus_gpa, bulk_modulus_gpa and shear_modulus_gpa that aren't known to be sound are left out."}, "run_times": ["melt and quench on a learned NEP in LAMMPS, and an anneal on PET-MAD-S 1.6, of which only 4 hot melts are used here, 6 runs (100 atoms): 1,200 to 1,239 s each on 4 vCPUs (AMD EPYC).", "r²SCAN+rVV10 dynamics in the DFT code, for one of a quench's four stages, 16 runs (100 atoms): 195 to 282 s each on one H100.", "r²SCAN+rVV10 relaxation, 4 runs (100 atoms): 128 to 791 s each on 8 vCPUs (AMD EPYC, Intel Xeon).", "r²SCAN optical spectrum and HSE06 levels in the DFT code, 4 runs (100 atoms): 142 to 424 s each on 16 vCPUs (AMD EPYC, Intel Xeon).", "r²SCAN+rVV10 elastic constants in the DFT code, with the ions' moves proposed by the learned potential PET-MAD-S 1.6, 4 runs (100 atoms): 172 to 596 s each on 16 vCPUs (AMD EPYC, Intel Xeon).", "r²SCAN response to a field in the DFT code, 4 runs (100 atoms): 21 to 24 s each on one H100.", "r²SCAN+rVV10 force constants in the DFT code, along moves proposed by the learned potential PET-MAD-S 1.6, 4 runs (100 atoms): 136 to 163 s each on 16 vCPUs (AMD EPYC)."]}